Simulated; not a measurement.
{"formula": "YRh3H6", "space_group": "R32", "property": "orbital make-up of the electronic states", "method": {"name": "r²SCAN, with Löwdin's projections of the states", "program": "our DFT code", "known_error": "In our tests on 61 crystals, our DFT code and VASP agreed within 0.05 eV on a centre and 1 point on a share nine times in ten, but another choice of orbitals often changes a share by 10 to 60% of itself, and typically moves a centre by 0.1 eV, or by 0.3 for an early metal's d and 0.7 for a metal's p."}, "notes": ["Our DFT code projects the states on free atoms' orbitals, made orthogonal by Löwdin's method, and our own script averages over energy, so counts and shares are approximate.", "A shell's centre is the mean energy of the middle 80% of its filled states, over all its element's atoms, and its marks are the means around their 10% and 90% points. Its count includes its share of the bonds, so a formally empty shell has one too.", "Energies are from the Fermi level, and states are counted down to −12 eV, or −17 for Y 4d. A shell may have gaps between its marks, so its centre is a mean and needn't be a level. Weight in a distant band can pull a mark far out, and the centre too.", "Densities of states are of both spins, and are converged to about 5%, except beside narrow peaks and in dips. Those at the Fermi level are averaged over about 0.1 eV, so beside a steep edge they take in its tail.", "The rest of the states lies in shells that aren't named, such as most elements' outer s, or in no orbital, as between the atoms. Most metals' empty p shells aren't projected on, so their neighbours' counts and shares take in part of that weight.", "The d shell of Y is wide enough to take in part of the neighbours' states, so its weight in the filled states and at the Fermi level can be too high."], "values": {"filled_shells": {"Y 4d": {"electrons_per_atom": 1.9, "centre_eV": -3.87, "lower_mark_eV": -7.6, "upper_mark_eV": -0.5}, "Rh 4d": {"electrons_per_atom": 8.4, "centre_eV": -2.4, "lower_mark_eV": -6.1, "upper_mark_eV": -0.7}, "H 1s": {"electrons_per_atom": 1.1, "centre_eV": -6.75, "lower_mark_eV": -8.4, "upper_mark_eV": -4.1}}, "states_at_the_fermi_level_per_eV_per_atom": 0.25, "mean_states_per_eV_per_atom_in_ranges_from_the_fermi_level": {"−1.5 to 0 eV": 0.76, "−0.3 to 0 eV": 0.35, "0 to 0.3 eV": 0.22, "0 to 1.5 eV": 0.16}, "shares_at_the_fermi_level_percent": {"Rh 4d": 69, "Y 4d": 13, "H 1s": 11, "the rest": 7}, "states_at_the_fermi_level_per_eV_per_atom_of_its_element": {"Y 4d": 0.34, "Rh 4d": 0.58, "H 1s": 0.047}}, "structure": {"cell": {"a": 4.925, "c": 12.097}, "sites": [["Y", "3a", 0, 0, 0], ["Rh", "3b", 0, 0, 0.5], ["Rh", "6c", 0, 0, 0.2486], ["H", "9d", 0.5216, 0, 0], ["H", "9e", 0.3738, 0, 0.5]], "relaxed_in": "r²SCAN", "starting_structure": "a calculated one from the Alexandria database"}, "ground_state": {"method": "r²SCAN", "program": "our DFT code", "energy_above_hull_meV_per_atom": 16, "magnetic_order": "none"}, "notes_on_the_results": {"notes": ["Within 1.5 eV of the Fermi level the density of states, per eV and atom and averaged over about 0.1 eV, is highest (1.29) at −1.30 eV. It stays above half of that from −1.48 to −0.73 eV. Within 1.5 eV of the Fermi level it is lowest (0.11) at the upper end of that range."]}, "run_times": {"this_property": ["Our DFT code, r²SCAN single point with density of states (10 atoms, 9×9×9 k-mesh, 16×16×16 k-mesh for the density of states): 20 s on 16 vCPUs (AMD EPYC)."]}}